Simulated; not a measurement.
{"formula": "Sr2AlSn", "space_group": "P2_1/m", "property": "optical response and colour of a metal", "method": {"name": "r²SCAN", "program": "dft", "known_error": "In our tests on 21 metals, its reflectance near 633 nm missed the measured one by 4 percentage points in the median, but by 19 to 28 in copper, TiN and AuAl₂, and in an earlier test by 38 in VN."}, "notes": ["The spectrum is that of independent particles, without local fields or spin–orbit coupling. The free electrons' damping isn't calculated, but taken as 0.1 eV. The transitions between bands are smeared by 0.1 eV, and their lifetimes, which would smooth peaks and dips, are left out.", "A reflectance is a flat surface's at normal incidence, and the colour is that of its mirror reflection in daylight. They and ε are means over polarisations. The film is free-standing and has that mean ε, and the sunlight is AM1.5G. The sphere is far smaller than the wavelength, and a value for a range is a mean over photon energy.", "The lowest plasmon is taken as the first energy at which ε₁ rises through zero with an ε₂ under 2, or under 5 if that zero is sharp. The strongest peak of energy loss can lie far higher. Over 8 eV ε₁ often grazes zero, so the plasmon can be many eV wide, and another zero could have counted. Its energy hasn't been tested against measurement."], "values": {"unscreened_plasma_energy_of_free_electrons_eV": 2.14, "least_unscreened_plasma_energy_over_polarisations_eV": 1.27, "polarisation_of_plasmon_and_onset": "in the direction in which the crystal conducts best", "lowest_plasmon_eV": 10.93, "interband_onset_eV": null, "reflectance_percent": {"450 nm": 44, "550 nm": 42, "633 nm": 45, "650 nm": 46}, "permittivity_at_633_nm": {"ε1": 5.7, "ε2": 15}, "interband_ε2": {"0.5 eV": 3.4, "0.75 eV": 7.1, "1 eV": 8.5, "1.25 eV": 13, "1.5 eV": 14, "2 eV": 15, "3 eV": 11, "5 eV": 5.7}, "colour_CIELAB": {"L*": 72, "a*": 2, "b*": 0, "C*": 2}, "sunlight_absorbed_by_an_opaque_piece_percent": 57, "daylight_through_a_10_nm_film_percent": 31, "width_of_hyperbolic_range_eV": 0.14, "absorption_of_a_small_sphere_in_water_um2_per_um3": {"400 to 700 nm": 16, "700 to 1350 nm": 5.2}, "mean_interband_ε2_from_800_to_2500_nm": 9.4}, "structure": {"cell": {"a": 6.586, "b": 4.527, "c": 9.6, "beta": 107.37}, "sites": [["Sr", "2e", 0.2095, 0.25, 0.4288], ["Sr", "2e", 0.7119, 0.25, 0.9308], ["Al", "2e", 0.1486, 0.25, 0.7838], ["Sn", "2e", 0.6484, 0.25, 0.2843]], "relaxed_in": "r²SCAN", "starting_structure": "a calculated one from the Alexandria database"}, "ground_state": {"method": "r²SCAN", "program": "dft", "energy_above_hull_meV_per_atom": 60, "magnetic_order": "none"}, "notes_on_the_results": {"notes": ["The free electrons' plasma energy is 2.14 eV (2.8 at 38° from c, 2.1 along b and 1.3 at 21° from a). The plasmon is given for light polarised in the direction in which the crystal conducts best. That polarisation's ε₁ first rises through zero at 0.69 eV, but with an ε₂ of 11 that is too damped to count as a plasmon. The lowest zero that is sharp, or has little loss, is the plasmon at 10.93 eV.", "Up to 8 eV, the mean ε₂ of the transitions between bands has a local peak of 17 at 1.8 eV. For light polarised in the direction in which the crystal conducts best, the ε₂ of the transitions between bands is already over 1 at 0.3 eV, the lowest energy that is looked at, so no onset is given. A clear window, in which it stays under 1 just above the plasmon, is looked for only where the plasmon lies under 5 eV.", "At 633 nm, by axis, ε is −1.2 + 18i along b, 5.1 + 10i at 42° from c and 13 + 17i at 24° from a. Depending on the polarisation, the reflectance runs from 36 to 53%, a contrast of 17 points.", "The absorption of a small sphere of it in water has no strong, clear peak between 0.5 and 5 eV, but rises to 92 μm² per μm³ by 5 eV. The sphere's plasmon needs ε₁ near −3.5 and a small ε₂.", "From 0.40 eV to 0.54 eV the crystal is hyperbolic: ε₁ is negative for one polarisation and positive for another, and in both larger in size than ε₂. The loss matters least at 0.48 eV, where ε is −18 + 10i at 40° from c and 10 + 6.2i at 23° from a. Its lower end is set by the positive ε₁, and just beyond it ε is 7.5 + 7.6i at 22° from a. Its upper end is set by the negative ε₁, and just beyond it ε is −8.9 + 9.6i at 40° from c."]}, "run_times": {"this_property": ["r²SCAN single point with independent-particle optics (8 atoms, 240 k-points, 120-point k-mesh for the optics, 131 bands, k·p interpolation between the k-points): 1.7 min on 4 vCPUs (AMD EPYC)."]}}